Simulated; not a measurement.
{"formula": "YIr2Si2", "space_group": "P4/nmm", "property": "vacancy", "of": {"defect": "Ir vacancy", "site": ["Ir", "2a", 0.75, 0.25, 0], "charge": 0}, "method": {"name": "r²SCAN supercell, relaxed in a fixed cell", "program": "dft", "known_error": "In 25 pure metals the vacancy's energy was 0.3 eV from the measured one on average and up to 1.1 eV off; no alloy or metallic compound was checked, and of magnetic compounds only two oxides, whose O vacancies were 0.3 and 0.9 eV too high."}, "notes": ["It is in a supercell of 80 atoms that repeats every 11.6 Å.", "In the compound the chemical potential of Ir is at most its element's, and wherever it is lower, the vacancy costs less by as much.", "An element's sites are numbered in the order in which the structure lists them.", "The values leave out spin–orbit coupling.", "The remaining notes are on the crystal's structure and ground state.", "A real form can lie above another if it is made at high pressure or temperature. DFT can also misrank two forms, as r²SCAN puts rutile above anatase, and hcp Co above bcc."], "caution": "The crystal's structure or ground state is in some doubt; see the notes after the results.", "structure": {"origin_choice": 2, "cell": {"a": 4.108, "c": 9.819}, "sites": [["Y", "2c", 0.25, 0.25, 0.2541], ["Ir", "2a", 0.75, 0.25, 0], ["Ir", "2c", 0.25, 0.25, 0.6288], ["Si", "2b", 0.75, 0.25, 0.5], ["Si", "2c", 0.25, 0.25, 0.8696]], "relaxed_in": "r²SCAN", "starting_structure": "a measured one from the Crystallography Open Database"}, "values": {"formation_energy_with_its_atom_put_in_its_element_eV": 2.58, "the_same_with_no_atom_moved_eV": 2.91, "element_as": "fcc Ir (space group Fm-3m)", "change_of_net_moment_muB": 0.0}, "ground_state": {"method": "r²SCAN", "program": "dft", "energy_above_hull_meV_per_atom": 28, "magnetic_order": "none"}, "notes_on_the_results": {"notes": ["Of the sites that DFT relaxed, the cheapest is Ir1.", "Relaxing moves the nearest atoms: 4 Si by 0.10 Å inwards.", "A learned potential (PET-OMat) gave DFT its first guesses, and found no other low minimum by pushing the atoms around this vacancy. Also relaxed: Ir2, 0.11 eV higher (its largest move is Si's 0.22 Å).", "The remaining notes are on the crystal's structure and ground state.", "The crystal lies 28 meV per atom above another structure of this formula, one from the Materials Project in space group I4/mmm."]}, "run_times": {"this_property": ["The learned potential PET-OMat, relaxations of a supercell with a vacancy (79 atoms, 2 defect positions): 34 s on 16 vCPUs (AMD EPYC).", "r²SCAN relaxation in a fixed cell, 3 runs (16 k-points, 6 steps): from 31 s to 73 s (both of those: 79 atoms) on 16 vCPUs, summing to 2.7 min.", "r²SCAN single point, 8 runs (79 atoms): from 23 s (16 k-points) to 3.3 min (5×5×5 k-mesh) on 16 vCPUs, summing to 11 min.", "r²SCAN single point, 2 runs (10 atoms): 13 s (128 k-points) and 40 s (1,000 k-points) on 4 vCPUs (Intel Xeon).", "Together these used 3.8 vCPU-hours.", "Its runs, timed or not, include those on the perfect crystal, but not any shared ones behind its element's energy."]}}